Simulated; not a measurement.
{"formula": "Y2FeZn", "space_group": "P4/mmm", "property": "optical response and colour of a metal", "method": {"name": "r²SCAN", "program": "dft", "known_error": "In our tests on 21 metals, its reflectance near 633 nm missed the measured one by 4 percentage points in the median, but by 19 to 28 in copper, TiN and AuAl₂, and in an earlier test by 38 in VN."}, "notes": ["The spectrum is that of independent particles, without local fields or spin–orbit coupling. The free electrons' damping isn't calculated, but taken as 0.1 eV. The transitions between bands are smeared by 0.1 eV, and their lifetimes, which would smooth peaks and dips, are left out.", "A reflectance is a flat surface's at normal incidence, and the colour is that of its mirror reflection in daylight. They and ε are means over polarisations. The film is free-standing and has that mean ε, and the sunlight is AM1.5G. The sphere is far smaller than the wavelength, and a value for a range is a mean over photon energy. The dip is the lowest clear local minimum from 390 to 750 nm, and its place is only rough.", "These are the figures of the magnetic order that is given, and can change much with that order. The plasma energy and colour can be far off if the moments are false.", "The lowest plasmon is taken as the first energy at which ε₁ rises through zero with an ε₂ under 2, or under 5 if that zero is sharp. The strongest peak of energy loss can lie far higher. Over 8 eV ε₁ often grazes zero, so the plasmon can be many eV wide, and another zero could have counted. Its energy hasn't been tested against measurement.", "The remaining notes are on the crystal's structure and ground state.", "r²SCAN puts the magnetic metals Cr, Fe and Co too low in energy beside many of their compounds, so one that has been made can seem unstable, most of all where that element is among its competing phases.", "r²SCAN can give a metal moments that are too large, or that the real one lacks, and can choose the wrong order."], "caution": "The crystal's structure or ground state is in some doubt; see the notes after the results.", "structure": {"cell": {"a": 3.491, "c": 7.212}, "sites": [["Y", "2g", 0, 0, 0.2423], ["Fe", "1c", 0.5, 0.5, 0], ["Zn", "1d", 0.5, 0.5, 0.5]], "relaxed_in": "r²SCAN", "starting_structure": "a guess, made by putting other elements into a structure that a learned potential had relaxed, and scaling its cell"}, "values": {"unscreened_plasma_energy_of_free_electrons_eV": 4.03, "least_unscreened_plasma_energy_over_polarisations_eV": 3.86, "polarisation_of_plasmon_and_onset": "none, as they are those of the mean ε", "lowest_plasmon_eV": 12.52, "interband_onset_eV": null, "reflectance_percent": {"450 nm": 41, "550 nm": 37, "633 nm": 41, "650 nm": 42}, "permittivity_at_633_nm": {"ε1": 0.68, "ε2": 10}, "dip_in_reflectance": {"wavelength_nm": 570, "reflectance_percent": 37}, "interband_ε2": {"0.5 eV": 69, "0.75 eV": 43, "1 eV": 23, "1.25 eV": 17, "1.5 eV": 12, "2 eV": 9.7, "3 eV": 13, "5 eV": 6.7}, "colour_CIELAB": {"L*": 69, "a*": 2, "b*": -3, "C*": 4}, "sunlight_absorbed_by_an_opaque_piece_percent": 46, "daylight_through_a_10_nm_film_percent": 40, "width_of_hyperbolic_range_eV": 0.0, "absorption_of_a_small_sphere_in_water_um2_per_um3": {"400 to 700 nm": 18, "700 to 1350 nm": 9.3}, "mean_interband_ε2_from_800_to_2500_nm": 29}, "ground_state": {"method": "r²SCAN", "program": "dft", "energy_above_hull_meV_per_atom": 139, "magnetic_order": "ferromagnetic", "kind_of_order_is_decided_in_this_method": false}, "notes_on_the_results": {"notes": ["The free electrons' plasma energy is 4.03 eV (4.1 across c and 3.9 along c). The mean ε₁ first rises through zero at 1.87 eV, but with an ε₂ of 10 that is too damped to count as a plasmon. The lowest zero that is sharp, or has little loss, is the plasmon at 12.52 eV.", "Up to 8 eV, the mean ε₂ of the transitions between bands has a local peak of 13 at 3.0 eV. It is already over 1 at 0.3 eV, the lowest energy that is looked at, so no onset is given. A clear window, in which it stays under 1 just above the plasmon, is looked for only where the plasmon lies under 5 eV.", "At 633 nm, depending on the polarisation, it reflects 40% across c and 43% along c, a contrast of 4 points by the unrounded values.", "The absorption of a small sphere of it in water has no strong, clear peak between 0.5 and 5 eV, but rises to 80 μm² per μm³ by 5 eV. The sphere's plasmon needs ε₁ near −3.5 and a small ε₂.", "From 3.34 eV to 3.85 eV, ε₁ is negative for one polarisation and positive for another, and that is the widest of several such stretches. But to count as hyperbolic it has to be larger in size than ε₂ in both, and no such range is 0.05 eV wide. Within that stretch it comes nearest at 3.68 eV, where ε is 1.0 + 11i across c and −3.0 + 13i along c.", "The remaining notes are on the crystal's structure and ground state.", "The magnetic order is undecided, since the lowest states are too close to rank with confidence."]}, "run_times": {"this_property": ["r²SCAN single point with independent-particle optics (4 atoms, 3,136 k-points, 1,568-point k-mesh for the optics, 69 bands, k·p interpolation between the k-points, spin-polarised): 45 s on 16 vCPUs (AMD EPYC)."]}}